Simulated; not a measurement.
{"material": "amorphous Al₅₅Hf₄₅ oxide", "nominal_atomic_percent": {"Al": 20.18, "Hf": 16.51, "O": 63.3}, "how_its_cells_were_made": "The learned potential PET-MAD-S 1.6 cooled 6 melts of about 99 atoms (starting temperature 3900 to 4500 K) at 86 to 99 K/ps, with its pressure corrected to DFT's, to 45% of their starting temperature, and then to 300 K in a few ps. VASP, in r²SCAN+rVV10 without spin, then relaxed each glass's atoms and volume at 0 K. Springs kept the hot anions from pairing. So fast a quench leaves more disorder than a real glass has, and the composition may really crystallise or unmix.", "cell": "Number 3 of 6. One cell's values scatter about the glass's.", "atoms_in_the_cell": {"Al": 20, "Hf": 16, "O": 62}, "structure": {"method": "A learned potential's quench, last relaxed in r²SCAN+rVV10 by our DFT code.", "cubic_cell_side_angstrom": 10.429, "positions_angstrom": {"Al": [[4.59, 5.35, 3.42], [8.86, 5.42, 1.93], [9.17, 4.84, 5.22], [9.71, 2.97, 7.47], [8.41, 9.31, 9.32], [2.85, 9.1, 9.98], [4.27, 7.42, 6.12], [7.21, 3.3, 3.92], [3.3, 8.85, 2.69], [0.83, 6.86, 0.77], [3.18, 0.88, 1.5], [9.95, 2.88, 2.29], [3.88, 6.45, 0.66], [0.06, 3.21, 10.1], [5.58, 9.57, 0.35], [8.15, 0.98, 6.14], [2.45, 4.1, 1.43], [6.9, 5.84, 6.47], [6.54, 6.78, 1.07], [4.87, 5.75, 8.7]], "Hf": [[6.16, 0.55, 3.39], [8.74, 8.32, 6.29], [5.59, 10.04, 7.75], [6.29, 3.01, 8.23], [1.6, 6.76, 8.09], [6.17, 7.77, 3.7], [0.29, 10.27, 0.45], [3.27, 1.15, 5.63], [1.6, 3.83, 4.63], [0.45, 0.28, 4.12], [8.69, 5.9, 8.94], [1.03, 10.3, 7.48], [5.35, 2.98, 1.38], [2.49, 3.2, 8.15], [8.85, 8.48, 2.41], [1.13, 7.41, 4.94]], "O": [[2.05, 8.86, 8.42], [5.32, 6.52, 7.19], [7.26, 1.69, 4.82], [0.56, 2.1, 8.29], [8.81, 6.02, 6.68], [9.81, 8.39, 4.43], [4.68, 1.38, 4.29], [10.01, 6.8, 2.0], [7.91, 5.89, 0.38], [1.84, 9.9, 5.59], [1.73, 1.78, 4.52], [9.03, 8.99, 0.48], [10.24, 1.78, 0.76], [2.6, 6.96, 6.29], [7.31, 4.46, 5.39], [2.3, 0.35, 0.06], [6.63, 8.54, 1.4], [1.36, 8.48, 0.44], [5.81, 4.13, 3.12], [2.21, 5.93, 1.22], [4.25, 4.63, 0.91], [8.77, 4.21, 3.36], [8.1, 2.19, 7.43], [10.07, 3.45, 5.85], [4.85, 9.22, 3.47], [6.91, 4.98, 8.16], [0.14, 6.47, 9.56], [6.84, 10.03, 9.51], [3.25, 6.51, 9.24], [0.25, 7.99, 6.87], [5.09, 6.59, 2.22], [9.67, 4.14, 1.01], [9.77, 0.22, 6.01], [3.83, 8.42, 0.99], [5.33, 1.48, 7.3], [7.63, 6.66, 2.71], [4.6, 9.13, 6.33], [6.94, 2.13, 2.41], [2.69, 1.05, 7.6], [3.4, 2.54, 1.72], [9.45, 4.02, 8.85], [1.81, 3.57, 10.17], [5.49, 6.61, 10.11], [4.47, 9.54, 9.35], [4.86, 6.56, 4.69], [10.31, 9.84, 2.38], [2.33, 7.71, 3.49], [9.71, 1.68, 3.52], [1.52, 4.82, 7.61], [2.42, 10.37, 2.74], [0.35, 5.6, 4.73], [7.14, 7.38, 5.48], [1.12, 3.57, 2.64], [3.06, 4.69, 3.66], [9.93, 10.15, 8.91], [4.43, 4.01, 8.41], [6.3, 2.73, 10.09], [7.5, 9.42, 3.73], [7.45, 9.9, 6.79], [8.24, 7.85, 8.34], [2.96, 3.14, 6.11], [5.02, 0.57, 1.38]]}}, "density": {"method": "The volume that VASP's r²SCAN+rVV10 gave after the learned potential's quench.", "known_error": "It was 4% from the measured density (root mean square) in 45 oxide glasses and dense films.", "g_per_cm3": 6.42}, "thermal_conductivity": {"method": "Calculated by the harmonic theory of Allen and Feldman, in r²SCAN+rVV10 without spin, by our plane-wave PAW DFT code. That relaxed the cell's atoms again at its volume, to 0.003 eV/Å, and found its force constants by perturbation theory, at 500 eV and Γ. They were interpolated to 4×4×4 wavevectors, with the long-ranged forces of the Born charges. A mode's diffusivity sums its couplings to the others by the heat flux, and we gave that sum's delta function a Gaussian's standard deviation of 1.4 meV, which is four spacings of the lower half of the modes. The modes have Bose–Einstein statistics, and the structure is frozen at every temperature. Anharmonicity, the long free paths of sound waves, any electrons' heat and a film's interfaces are left out.", "known_error": "It usually reads low, and it failed its check on films. For about 55 bulk oxide glasses at room temperature, it gave a median 0.8 of the measured value, and 0.65 to 1.1 for eight in ten. About a quarter of those were measured as diffusivities, which we multiplied by our own heat capacities. For 19 oxide and nitride films the median was 0.8 too, but that range was 0.5 to 1.6, and it predicted the changes between one laboratory's films no better than assuming none. In–Zn and In–Ga–Zn oxides read 0.45 to 0.75, and no oxide of Hf or Zr could be checked. Other temperatures are nearly unchecked, and the cold values can be much lower still, as Si₃N₄'s was at 100 K.", "at_300_k_w_per_m_k": 0.91, "along_x_y_and_z_at_300_k_w_per_m_k": [0.942, 0.864, 0.922], "by_temperature_w_per_m_k": {"100 K": 0.381, "150 K": 0.566, "200 K": 0.714, "250 K": 0.826, "300 K": 0.91, "400 K": 1.02, "500 K": 1.08, "600 K": 1.12}}, "dielectric_response": {"method": "Perturbation theory in r²SCAN+rVV10 by our DFT code, on a shifted 2×2×2 mesh, with the ions' part from the harmonic modes at Γ. One soft mode can dominate that part in a cell.", "known_error": "These weren't themselves checked against measurements. In 356 oxide cells both constants were a median 2% above those of a method in VASP, whose static constant erred by about 25% against measured oxides. That one was 1.6 to 1.8 times too high for five of nine films with much La or Zr, and only 0.4 to 0.6 of the four highest measured constants, those of Nb₂O₅, SrTa₂O₆, LaLuO₃ and a bismuth borate.", "electronic_dielectric_constant": 3.55, "static_dielectric_constant": 15.9, "mean_born_charges_e": {"Al": 2.95, "Hf": 4.68, "O": -2.16}}, "run_times": ["r²SCAN+rVV10 relaxation, perturbation theory with a field and Allen–Feldman sums in our DFT code (98 atoms): 509 s on 16 vCPUs (AMD EPYC)."]}